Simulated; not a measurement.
{"formula": "C32H30N10O4S2", "space_group": "P-1", "property": "spin–orbit splittings at the band edges", "method": {"name": "r²SCAN with spin–orbit coupling", "program": "dft", "known_error": "In our tests on 11 semiconductors with no atom heavier than tellurium, r²SCAN's split-off energies were typically 5% under the measured ones (in Carrier and Wei, arXiv:cond-mat/0403409), while its gaps are usually too narrow, and its spin splittings have had only one test against measurement (Sakano et al., arXiv:1205.3005)."}, "notes": ["The bands, and so the gap, were made self-consistent with spin–orbit coupling, with no atom moved.", "The crystal has an inversion, which with time reversal keeps every level twofold, so no band's spins are split.", "Coordinates of k are in the reciprocal axes of the conventional cell.", "The remaining notes are on the crystal's structure and ground state.", "In a crystal of molecules, the gap in r²SCAN+rVV10 was typically 35 to 45% narrower than by G₀W₀ in our tests."], "structure": {"cell": {"a": 5.706, "b": 7.642, "c": 18.096, "alpha": 101.28, "beta": 97.68, "gamma": 101.47}, "sites": [["C", "2i", 0.009, 0.139, 0.3731], ["C", "2i", 0.0027, 0.7294, 0.4773], ["C", "2i", 0.0003, 0.7577, 0.917], ["C", "2i", 0.1777, 0.333, 0.9822], ["C", "2i", 0.1878, 0.3359, 0.4879], ["C", "2i", 0.2007, 0.336, 0.0597], ["C", "2i", 0.1892, 0.9349, 0.5971], ["C", "2i", 0.204, 0.8427, 0.0403], ["C", "2i", 0.2, 0.8681, 0.52], ["C", "2i", 0.3076, 0.7382, 0.2623], ["C", "2i", 0.3007, 0.4212, 0.7591], ["C", "2i", 0.3416, 0.5987, 0.2979], ["C", "2i", 0.3312, 0.2789, 0.7931], ["C", "2i", 0.3985, 0.9358, 0.4828], ["C", "2i", 0.4727, 0.802, 0.2179], ["C", "2i", 0.4577, 0.4809, 0.7102], ["H", "2i", 0.004, 0.3277, 0.5829], ["H", "2i", 0.0189, 0.0907, 0.3133], ["H", "2i", 0.0005, 0.7646, 0.8578], ["H", "2i", 0.1561, 0.8015, 0.2696], ["H", "2i", 0.1512, 0.4862, 0.7679], ["H", "2i", 0.2159, 0.549, 0.3332], ["H", "2i", 0.2007, 0.2284, 0.8271], ["H", "2i", 0.3253, 0.4035, 0.9587], ["H", "2i", 0.3395, 0.444, 0.5213], ["H", "2i", 0.3322, 0.0441, 0.6339], ["H", "2i", 0.3645, 0.4074, 0.1005], ["H", "2i", 0.3077, 0.6891, 0.6903], ["H", "2i", 0.3751, 0.8739, 0.4222], ["H", "2i", 0.4573, 0.3417, 0.3584], ["H", "2i", 0.4481, 0.9869, 0.9327], ["O", "2i", 0.2449, 0.0587, 0.2068], ["O", "2i", 0.3125, 0.8777, 0.7969], ["N", "2i", 0.0231, 0.7546, 0.0685], ["N", "2i", 0.1961, 0.2734, 0.4142], ["N", "2i", 0.2032, 0.8477, 0.9665], ["N", "2i", 0.4161, 0.9372, 0.0893], ["N", "2i", 0.4106, 0.6046, 0.6695], ["S", "2i", 0.4514, -0.0036, 0.1839]], "relaxed_in": "r²SCAN+rVV10", "starting_structure": "a measured one from the Crystallography Open Database"}, "values": {"r²SCAN_gap_without_the_coupling_eV": 2.19, "r²SCAN_gap_with_the_coupling_eV": 2.19, "valence_top_at": "zone-boundary point k = (0, 0.5, 0)", "conduction_bottom_at": "zone-boundary point k = (0, 0, 0.5)", "valence_spin_splitting_meV": 0, "valence_spin_splitting_coefficient_α_eV_Å": 0, "conduction_spin_splitting_meV": 0, "conduction_spin_splitting_coefficient_α_eV_Å": 0}, "ground_state": {"method": "r²SCAN+rVV10", "program": "dft", "energy_above_hull_meV_per_atom": 232, "magnetic_order": "none"}, "notes_on_the_results": {"notes": ["Without the coupling, neither edge is a threefold level that lies clear of the other bands, so no split-off energy is given.", "The remaining notes are on the crystal's structure and ground state.", "Its volume ends 5% smaller than in the measured structure from which it began. The calculation leaves out thermal and zero-point expansion."]}, "run_times": {"this_property": ["r²SCAN single point, 2 runs (78 atoms): 14 s (18 k-points) and 60 s (60 k-points) on 16 vCPUs (Intel Xeon).", "r²SCAN single point with band energies, 2 runs (78 atoms, 18 k-points): 58 s (bands at 36 k-points) and 63 s (bands at 59 k-points) on 16 vCPUs (Intel Xeon).", "r²SCAN+SOC single point with band energies (78 atoms, 18 k-points, with a search for the band edges over many further k-points): 76 s on 16 vCPUs (Intel Xeon).", "Together these used 72 vCPU-minutes."]}}